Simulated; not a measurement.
{"formula": "C3H4FeO5", "space_group": "Pc", "property": "relaxed structure and formation energy", "method": {"name": "r²SCAN+U+rVV10 (U = 2.5 eV on Fe)", "program": "dft", "known_error": "On molecular and organic crystals with hydrogen in our tests, none with a Hubbard U, it put 14 formation energies 0.1 eV per atom below their measured enthalpies, and made volumes 5% too small, on average. Its competing phases and elements may have used any of our builds. Put on one zero, their energies agreed within 0.13 meV per atom in nine of ten, but about one magnetic run in fifty ended in another state."}, "notes": ["DFT took every step of the relaxation. No distortion of lower symmetry was looked for, except any that an order of spins or orbitals brings, so the crystal may be unstable against one.", "The hull is built from a list of measured and predicted phases of these elements, in the same method. Most of those were relaxed by a learned potential and then loosely by DFT, which in a few left the potential's cell as it was.", "The energies of the metals with a U, and of O₂, F₂ and Cl₂, each have a shift that is fitted to measured formation enthalpies.", "The formation energy leaves out zero-point energy, which matters with so much hydrogen.", "An organic compound can lie far above the hull and still keep, since its bonds change only over high barriers.", "The groups are judged by their atoms' distances, and leave out bonds to metals.", "A label such as Fe1 counts that element's sites, in the structure's order.", "The formation energy is relative to Fe's fitted energy, H₂ molecules, graphite and O₂'s fitted energy.", "Our list of phases has no other structure of this formula, so none was compared.", "In our tests on oxides, the gap in r²SCAN with a U missed measured ones by 0.5 eV on average, and was about as often too wide as too narrow.", "r²SCAN+U+rVV10 can choose the wrong magnetic order, or give one to a crystal that really has none."], "caution": "Some of these results are doubtful; see the notes after them.", "structure": {"cell": {"a": 9.255, "b": 6.056, "c": 9.282, "beta": 98.91}, "sites": [["Fe", "2a", 0, 0.2462, 0], ["Fe", "2a", 0.2787, 0.255, 0.5441], ["H", "2a", 0.3795, 0.1034, 0.2084], ["H", "2a", 0.5874, 0.2163, 0.1384], ["H", "2a", 0.5636, -0.0119, 0.4986], ["H", "2a", 0.6116, 0.0703, 0.6832], ["H", "2a", 0.7034, 0.4501, 0.8776], ["H", "2a", 0.6483, 0.4284, 0.5352], ["H", "2a", 0.7327, 0.2623, 0.4141], ["H", "2a", 0.8855, 0.3983, 0.6329], ["C", "2a", 0.0531, 0.1056, 0.2996], ["C", "2a", 0.2269, 0.3943, 0.8279], ["C", "2a", 0.3605, 0.4718, 0.2956], ["C", "2a", 0.5496, 0.0492, 0.1102], ["C", "2a", 0.7302, 0.4262, 0.4626], ["C", "2a", 0.922, 0.0324, 0.725], ["O", "2a", 0.1025, 0.0686, 0.4328], ["O", "2a", 0.1025, 0.2429, 0.2203], ["O", "2a", 0.1765, 0.2589, 0.7326], ["O", "2a", 0.177, 0.4323, 0.9456], ["O", "2a", 0.3958, 0.0332, 0.1181], ["O", "2a", 0.4163, 0.4636, 0.6888], ["O", "2a", 0.4003, 0.3052, 0.373], ["O", "2a", 0.8699, 0.0251, 0.0985], ["O", "2a", 0.8794, 0.1956, 0.7917], ["O", "2a", 0.8718, 0.4808, 0.5418]], "relaxed_in": "r²SCAN+U+rVV10 (U = 2.5 eV on Fe)", "before_relaxation": {"source": "a measured one from the Crystallography Open Database", "space_group": "Pc", "cell": {"a": 9.585, "b": 6.054, "c": 9.587, "beta": 103.27}, "sites": [["Fe", "2a", 0, 0.2258, 0], ["Fe", "2a", 0.2727, 0.2738, 0.5628], ["H", "2a", 0.3507, 0.094, 0.2026], ["H", "2a", 0.5652, 0.1667, 0.201], ["H", "2a", 0.5696, 0.015, 0.5855], ["H", "2a", 0.5721, 0.0837, 0.7437], ["H", "2a", 0.689, 0.39, 0.9675], ["H", "2a", 0.699, 0.3822, 0.5469], ["H", "2a", 0.7049, 0.3913, 0.3849], ["H", "2a", 0.9137, 0.413, 0.6066], ["C", "2a", 0.0616, 0.1023, 0.2983], ["C", "2a", 0.2132, 0.3994, 0.8332], ["C", "2a", 0.3505, 0.4752, 0.3221], ["C", "2a", 0.5347, 0.021, 0.169], ["C", "2a", 0.7318, 0.466, 0.4756], ["C", "2a", 0.9234, 0.0222, 0.7236], ["O", "2a", 0.1051, 0.0791, 0.4302], ["O", "2a", 0.1116, 0.2254, 0.218], ["O", "2a", 0.1618, 0.2754, 0.7287], ["O", "2a", 0.1682, 0.4225, 0.9448], ["O", "2a", 0.3905, 0.0113, 0.1364], ["O", "2a", 0.3962, 0.4927, 0.7143], ["O", "2a", 0.3973, 0.3304, 0.4154], ["O", "2a", 0.8763, 0.0083, 0.0952], ["O", "2a", 0.8769, 0.1689, 0.7976], ["O", "2a", 0.885, 0.4867, 0.5164]]}}, "values": {"formation_energy_eV_per_atom": -0.958, "energy_above_hull_meV_per_atom": 160, "band_gap_eV": 2.22, "gap_is_direct": true, "least_direct_gap_eV": 2.22, "density_g_per_cm3": 2.27, "volume_Å3_per_atom": 9.88, "magnetic_order": "antiferromagnetic", "kind_of_order_is_decided_in_this_method": true, "net_moment_μB_per_formula_unit": 0.0, "covalent_groups_of_non_metals_per_formula_unit": {"CH4O": 1, "C2O4": 1}, "dimensions_of_bonding": 2, "is_polar": true, "nearest_neighbours_Å": {"H–O": 0.97, "H–C": 1.09, "C–O": 1.24, "Fe–O": 2.1}, "neighbours": {"Fe1 and Fe2": "6 O at 2.10 to 2.26 Å [FeO₆ octahedron, angles 77 to 100°]", "H1 and H8": "1 O at 0.97 Å, facing 1 O at 1.93 to 1.94 Å (O–H···O 161 to 168°)", "H2, H3, H4, H5, H6 and H7": "1 C at 1.09 Å", "C1, C2, C3 and C6": "2 O at 1.24 to 1.27 Å (125 to 126° apart) and 1 C at 1.55 Å", "C4 and C5": "3 H at 1.09 Å and 1 O at 1.44 Å", "O1 and O4": "1 C at 1.27 Å and 2 Fe at 2.11 to 2.26 Å", "O2, O3, O6, O7, O8 and O9": "1 C at 1.24 to 1.26 Å and 1 Fe at 2.10 to 2.12 Å (C–O–Fe 114 to 115°)", "O5 and O10": "1 H at 0.97 Å, 1 C at 1.44 Å and 1 Fe at 2.11 Å (C–O–Fe 120 to 126°)"}, "shortest_distances_of_other_pairs_Å": {"Fe–Fe": 3.95}, "lowest_mixture_of_other_formulas": [{"formula": "H2O", "space_group": "R-3", "share_of_atoms": 0.462, "formation_energy_eV_per_atom": -1.085, "structure_is_from": "the Materials Project"}, {"formula": "FeCO3", "space_group": "C2/c", "share_of_atoms": 0.385, "formation_energy_eV_per_atom": -1.604, "structure_is_from": "the Materials Project"}, {"formula": "C", "share_of_atoms": 0.154}], "energy_above_that_mixture_meV_per_atom": 160}, "measured": ["Measured at an unlisted temperature: a = 9.585 Å, b = 6.054 Å, c = 9.587 Å and β = 103.27° (Zhang et al., Dalton Transactions, 2008; COD 7004335). The relaxed volume is 5.1% smaller. In the measured cell, the relaxed fractional coordinates put the farthest atom 0.90 Å from its measured place.", "Measured: volume 10.41 Å³/atom (296 K, diffraction)."], "notes_on_the_results": {"notes": ["The crystal's relaxation moved far from the starting structure.", "Its volume ends 5% smaller than in the measured structure from which it began. The calculation leaves out thermal and zero-point expansion.", "Through its 6 O, each Fe shares corners with 2 Fe (Fe–O–Fe 130°). That count leaves out C.", "The strongest bonds, judged by their lengths, form layers, and the shortest contact between those is H–H at 2.46 Å. Between atoms other than H it is C–O at 2.99 Å.", "Started from a learned potential's guess instead, DFT ends with 48 of the 52 atoms over 0.15 Å from the places that are given, by up to 1.70 Å for H, in a cell that is strained by up to 4%. That is 20 meV higher for all 52 atoms together, though on another k-mesh.", "Occupations of the d shells' natural orbitals, out of 1 for each spin, with U = 2.5 eV on Fe: Fe1, majority 1.00 × 3, 0.99 × 2 and minority 0.98, 0.11, 0.08, 0.03 × 2; Fe2, majority 1.00 × 3, 0.99 × 2 and minority 0.98, 0.11, 0.08, 0.03, 0.02.", "The electrons with a U may settle in several states, and this is the lowest that a search found in this cell.", "The band gap is direct, at a point near k = (0, 0.2, 0). The valence bands are as high at Γ, to within 0.01 eV. Here k is in the reciprocal axes of the conventional cell."]}, "run_times": {"relaxation_and_ground_state": ["The learned potential PET-OMat, first guess at the structure, which DFT may not use (52 atoms): 32 s on 4 vCPUs (Intel Xeon).", "r²SCAN+U+rVV10 single point, 48 runs: from 11 s (52 atoms, 16 k-points, light settings) to 56 s (52 atoms, 16 k-points, spin-polarised, light settings) on 16 vCPUs (AMD EPYC), summing to 26 min.", "r²SCAN+U+rVV10 search for the lowest filling of the orbitals, 4 runs (52 atoms, 9 k-points, spin-polarised, light settings): 91 s to 6.9 min each on 16 vCPUs (AMD EPYC), summing to 18 min.", "r²SCAN+U+rVV10 relaxation, 8 runs (52 atoms, spin-polarised): from 43 s (18 k-points, 2 steps) to 4.4 min (72 k-points, 5 steps) on 16 vCPUs (AMD EPYC), summing to 21 min.", "r²SCAN+U+rVV10 single point with band energies, 2 runs (52 atoms, 72 k-points, spin-polarised): 1.7 min (bands at 23 k-points) and 3.1 min (bands at 107 k-points) on 16 vCPUs (AMD EPYC).", "Together these used 19 vCPU-hours."]}}